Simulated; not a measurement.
{"formula": "BaZnP2O7", "space_group": "P-1", "property": "point defect", "of": {"defect": "O vacancy", "site": ["O", "2i", 0.0677, 0.8857, 0.2974]}, "method": {"name": "DD-RSH-CAM supercell at one k-point, with the atoms held where r²SCAN left them after a search in PBEsol, and corrected for its size", "program": "VASP 6.6.1, with our DFT code for the band gap and the permittivities, and pydefect 0.10.1 for the correction", "known_error": "Seven anion vacancies' levels were 0.2 eV from measured ones on average."}, "notes": ["Only the nearest neighbours are listed, so longer bonds may be left out.", "The remaining notes are on the crystal's structure and ground state.", "The gap in r²SCAN is typically 20 to 30% too narrow, by our tests."], "caution": "Some of these results are doubtful; see the notes after them.", "structure": {"cell": {"a": 5.311, "b": 7.357, "c": 7.595, "alpha": 102.57, "beta": 92.5, "gamma": 94.11}, "sites": [["Ba", "2i", 0.2018, 0.2765, 0.4317], ["Zn", "2i", 0.2007, 0.1119, 0.8946], ["P", "2i", 0.2972, 0.7689, 0.2855], ["P", "2i", 0.2949, 0.6887, 0.8998], ["O", "2i", 0.0677, 0.8857, 0.2974], ["O", "2i", 0.1112, 0.8447, 0.9061], ["O", "2i", 0.2153, 0.5218, 0.7534], ["O", "2i", 0.2702, 0.6275, 0.0901], ["O", "2i", 0.2951, 0.6521, 0.426], ["O", "2i", 0.4315, 0.2311, 0.1031], ["O", "2i", 0.4559, 0.1087, 0.7033]], "relaxed_in": "r²SCAN", "starting_structure": "a measured one from the Crystallography Open Database"}, "values": {"host_band_gap_eV": 8.97, "stable_charges": [2, 0, -1, -2], "transition_levels": [{"charges": "+2/0", "above_valence_band_eV": 4.99, "below_conduction_band_eV": 3.98}, {"charges": "0/-1", "above_valence_band_eV": 8.09, "below_conduction_band_eV": 0.88}, {"charges": "-1/-2", "above_valence_band_eV": 8.16, "below_conduction_band_eV": 0.81}]}, "ground_state": {"method": "r²SCAN", "program": "our DFT code", "energy_above_hull_meV_per_atom": 0, "magnetic_order": "none"}, "notes_on_the_results": {"notes": ["Charges from +2 to −2 were calculated, in a supercell of 88 atoms whose images lie 10.3 Å apart. There, at one mean-value k-point, away from Γ, VASP relaxed twelve defect structures with PBEsol, and then, with r²SCAN, the best at each charge that the defect held. A relaxation stops, often at its first step in the second functional, once it is predicted to gain under 4 meV more in the first or 8 meV in the second, and that gain is counted. One that runs out of steps may have up to 50 meV left. The size correction (after Kumagai and Oba) uses a static permittivity of 7.0 to 10.5 by axis. Of three sites it is on the one that is lowest at a charge of +2, by 1.14 and 2.13 eV in PBEsol. Its other charges were started only there, and on another site its levels may differ. Of the seven sites that O has, only three were calculated.", "VASP then ran DD-RSH-CAM on five of the defect's structures and on the perfect cell, with the atoms held. Those are the states that were stable in r²SCAN or might become so, and the hybrid hasn't tested any other charge. The valence-band top is the perfect cell's highest level, moved by r²SCAN's step from its k-point to the true top, and the gap of 9.0 eV is DD-RSH-CAM's by our DFT code. DD-RSH-CAM's share of exact exchange falls from 100% at short range to 35% at long range, which is the inverse of the crystal's electronic permittivity, and is half way between at 0.3 Å.", "As the Fermi level rises through the gap, the defect's charge goes from +2 to 0, then −1, then −2. (+2/0) lies 4.99 eV above the valence-band top and 3.98 eV below the conduction-band bottom. It takes more than one electron at once (negative U), and there the charge +1 lies 1.06 eV higher. (0/−1) lies 8.09 eV above the valence-band top and 0.88 eV below the conduction-band bottom. (−1/−2) lies 8.16 eV above the valence-band top and 0.81 eV below the conduction-band bottom.", "Counting from the valence-band top, the study from r²SCAN's energies, in HSE06's gap of 6.5 eV, has (+2/0) at 2.97 eV; (0/−1) at 6.18 eV; (−1/−2) at 6.31 eV. That puts (+2/0) 3.53 eV, (0/−1) 0.33 eV and (−1/−2) 0.19 eV below HSE06's conduction-band bottom.", "At a charge of +2, one P atom nearby moves 1.2 Å away from the site, and then has 4 O at 1.48 to 1.66 Å. At a charge of 0, its nearest P (at first 1.54 Å away) moves about 0.35 Å inwards. At a charge of −1, with one unpaired electron and 53% of the atoms' spin on one Zn, its nearest P (at first 1.54 Å away) moves about 0.3 Å inwards. At a charge of −2, its nearest P (at first 1.54 Å away) moves about 0.15 Å inwards.", "At a charge of −1, DD-RSH-CAM leaves a force of 1.3 eV/Å, net of any in the perfect cell, on an atom, so that state might gain up to some tenths of an eV by relaxing.", "The charge −1 is stable by only 0.04 eV, which is within this method's error, so it may not be stable at all. In the study in r²SCAN, the last electron at a charge of −1 and −2 is bound hardly more deeply, if at all, than one that traps itself in the perfect crystal, which gains 0.44 eV with its self-interaction avoided. So it may belong or pass to the host, and those charges may not be stable. In our tests on nine oxides of Zn, Cd or main-group metals, DD-RSH-CAM's gap was always wider than the measured one, by 0.7 eV on average. So this gap may be too wide, and levels may lie nearer one edge or both than is given."]}, "run_times": {"this_property": ["Our DFT code, r²SCAN DFPT permittivity and Born charges with their ground state (22 atoms, 36 k-points, further k-points of its own for the field's response): 19 s on 16 vCPUs (AMD EPYC).", "Our DFT code, RPA@r²SCAN dielectric matrix at one q-point with its ground state (22 atoms, 2 k-points, 1,203 empty bands, 150 eV screening cutoff): 25 s on 16 vCPUs (AMD EPYC).", "Our DFT code, DD-RSH-CAM single point (22 atoms, 24 k-points): 1.7 min on 16 vCPUs (AMD EPYC).", "Our DFT code, DD-RSH-CAM's screened stand-in single point with band energies (22 atoms, 24 k-points, bands at 1 k-point): 2.0 min on 16 vCPUs (AMD EPYC).", "Our DFT code, r²SCAN single point (22 atoms, 36 k-points): 15 s on 4 vCPUs (AMD EPYC).", "Our DFT code, HSE06 single point with band energies (22 atoms, 24 k-points, bands at 1 k-point): 89 s on 16 vCPUs (AMD EPYC).", "Our DFT code, r²SCAN single point with band energies (22 atoms, 72 k-points, bands at 4 k-points): 10 s on 16 vCPUs (AMD EPYC).", "Our DFT code, r²SCAN DFPT Γ-point phonons, permittivity and Born charges with their ground state (22 atoms, 36 k-points, further k-points of its own for the field's response): 50 s on 16 vCPUs (AMD EPYC).", "pydefect, finite-size charge corrections, 18 runs: 2 to 3 s each on 4 vCPUs, summing to 42 s.", "Its runs, timed or not, include those on the perfect crystal, and the semilocal search for the defect's structures."]}}